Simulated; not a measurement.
{"formula": "CaFeOSe", "space_group": "Cmc2_1", "property": "magnetic ordering temperature, exchange couplings and magnons", "method": {"name": "r²SCAN fit to collinear orders' energies, with a classical Monte Carlo", "program": "The DFT code and UppASD 6.0.2", "known_error": "On insulators in our tests, it came within a quarter of the measured ordering temperature for 8 of 17, and was mostly too high."}, "notes": ["The couplings are from the energies of collinear orders, with the relaxed crystal held. 17 runs were made, in cells of up to 32 atoms. The k-meshes have 18 to 72 points.", "The magnons are from linear spin-wave theory without anisotropy.", "The Curie–Weiss temperature is much rougher than an ordering temperature, and can have the wrong sign where couplings compete.", "A coupling's neighbours are the number of such pairs that an atom of its first site has, on average.", "With the same couplings, quantum spins S would have mean-field and Curie–Weiss temperatures (S + 1)/S times as large as these classical ones.", "For Cr, Mn, Fe and Ni, r²SCAN's couplings are about 1.2 to 2.2 times too strong (judging by Alaei et al., arXiv:2504.15764). Classical spins order too low, which partly hides that in the temperature.", "The remaining notes are on the crystal's structure and ground state.", "r²SCAN can choose the wrong magnetic order, or give one to a crystal that really has none.", "r²SCAN puts the magnetic metals Cr, Fe and Co too low in energy beside many of their compounds, so this crystal's energy above the hull may be too high."], "caution": "The crystal's structure or ground state is in some doubt; see the notes after the results.", "values": {"neel_temperature_K": 232, "mean_field_temperature_K": 574, "curie_weiss_temperature_K": -461, "model_keeps_the_order": true, "magnon_bandwidth_meV": 81, "fastest_magnon_speed_km_per_s": 29, "slowest_magnon_speed_km_per_s": 8.8, "mean_spins_with_what_they_induce_μB": {"Fe": 4.0}, "chief_couplings": [{"pair": "Fe–Fe", "distance_Å": 3.15, "neighbours": 2, "spins": "opposed", "J_meV": -65.3}, {"pair": "Fe–Fe", "distance_Å": 3.91, "neighbours": 2, "spins": "parallel", "J_meV": 7.8}, {"pair": "Fe–Fe", "distance_Å": 5.02, "neighbours": 4, "spins": "opposed", "J_meV": -0.17}, {"pair": "Fe–Fe", "distance_Å": 5.9, "neighbours": 2, "spins": "parallel", "J_meV": -0.5}, {"pair": "Fe–Fe", "distance_Å": 6.46, "neighbours": 4, "spins": "opposed", "J_meV": -0.6}]}, "structure": {"cell": {"a": 3.907, "b": 13.053, "c": 5.897}, "sites": [["Ca", "4a", 0, 0.168, 0], ["Fe", "4a", 0, 0.4571, 0.1395], ["O", "4a", 0, 0.4253, 0.4539], ["Se", "4a", 0, 0.1532, 0.4969]], "relaxed_in": "r²SCAN", "starting_structure": "a calculated one from the Open Quantum Materials Database"}, "ground_state": {"method": "r²SCAN", "program": "dft", "energy_above_hull_meV_per_atom": 45, "magnetic_order": "antiferromagnetic"}, "notes_on_the_results": {"notes": ["They are fitted to E = −Σ J e·e over pairs of unit vectors, so a positive J favours parallel spins. There are 7 couplings, out to 7.1 Å, which take in those of longer bonds. Of the couplings, 2 are too small to tell from none, and taken as none. The fit misses the energies by 0.31 meV per spin, where those energies span 150 meV per spin.", "All of one atom's couplings add up to: Fe +148 meV. In such a sum each counts as positive where it favours this order. In the model, parallel spins lie 134 meV per spin above this order, with the structure held.", "In the model this order is stable against every small turn, so no spiral, canting or other order lies lower.", "The remaining notes are on the crystal's structure and ground state.", "Without a U, the gap in r²SCAN of a compound with moments on an open d shell can be several times too narrow."]}, "run_times": {"this_property": ["r²SCAN single point, 14 runs (spin-polarised): from 17 s (8 atoms, 72 k-points) to 50 s (32 atoms, 18 k-points) on 4 vCPUs (AMD EPYC), summing to 6.6 min.", "r²SCAN single point, 3 runs (spin-polarised): from 12 s (16 atoms, 36 k-points) to 20 s (32 atoms, 18 k-points) on 16 vCPUs (AMD EPYC), summing to 48 s.", "UppASD, classical Heisenberg Monte Carlo temperature scan with the model's ground state and spin waves (2 spins and 14 couplings per cell, supercells of some thousands of spins): 21 s on 16 vCPUs (AMD EPYC).", "Together these used 45 vCPU-minutes."]}}